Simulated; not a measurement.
{"formula": "BaCu4As2", "space_group": "R-3m", "property": "orbital make-up of the electronic states", "method": {"name": "r²SCAN, with Löwdin's projections of the states", "program": "our DFT code", "known_error": "In our tests on 61 crystals, our DFT code and VASP agreed within 0.05 eV on a centre and 1 point on a share nine times in ten, but another choice of orbitals often changes a share by 10 to 60% of itself, and typically moves a centre by 0.1 eV, or by 0.3 for an early metal's d and 0.7 for a metal's p."}, "notes": ["Our DFT code projects the states on free atoms' orbitals, made orthogonal by Löwdin's method, and our own script averages over energy, so counts and shares are approximate.", "A shell's centre is the mean energy of the middle 80% of its filled states, over all its element's atoms, and its marks are the means around their 10% and 90% points. Its count includes its share of the bonds, so a formally empty shell has one too.", "Energies are from the Fermi level, and states are counted down to −12 eV, or −17 for Ba 5p, As 4s and As 4p. A shell may have gaps between its marks, so its centre is a mean and needn't be a level. Weight in a distant band can pull a mark far out, and the centre too.", "Densities of states are of both spins, and are converged to about 5%, except beside narrow peaks and in dips. Those at the Fermi level are averaged over about 0.1 eV, so beside a steep edge they take in its tail.", "The rest of the states lies in shells that aren't named, such as most elements' outer s, or in no orbital, as between the atoms. Most metals' empty p shells aren't projected on, so their neighbours' counts and shares take in part of that weight.", "The empty d shell of Ba is projected on for the shares, and not for the counts.", "The d shell of Ba is wide enough to take in part of the neighbours' states, so its weight at the Fermi level can be too high.", "These states are calculated without spin–orbit coupling, which would split Ba 5p.", "The remaining notes are on the crystal's structure and ground state.", "A real form can lie above another if it is made at high pressure or temperature. DFT can also misrank two forms, as r²SCAN puts rutile above anatase, and hcp Co above bcc."], "caution": "The crystal's structure or ground state is in some doubt; see the notes after the results.", "values": {"filled_shells": {"Ba 5p": {"electrons_per_atom": 6.0, "centre_eV": -13.96, "lower_mark_eV": -14.4, "upper_mark_eV": -12.6}, "Cu 3d": {"electrons_per_atom": 9.8, "centre_eV": -3.12, "lower_mark_eV": -4.4, "upper_mark_eV": -2.0}, "As 4s": {"electrons_per_atom": 1.7, "centre_eV": -11.45, "lower_mark_eV": -13.1, "upper_mark_eV": -6.1}, "As 4p": {"electrons_per_atom": 4.4, "centre_eV": -3.65, "lower_mark_eV": -6.3, "upper_mark_eV": -0.9}}, "states_at_the_fermi_level_per_eV_per_atom": 0.22, "mean_states_per_eV_per_atom_in_ranges_from_the_fermi_level": {"−1.5 to 0 eV": 0.43, "−0.3 to 0 eV": 0.25, "0 to 0.3 eV": 0.24, "0 to 1.5 eV": 0.19}, "shares_at_the_fermi_level_percent": {"Ba 5d": 32, "As 4p": 30, "Cu 3d": 19, "As 4s": 1, "the rest": 18}, "states_at_the_fermi_level_per_eV_per_atom_of_its_element": {"Ba 5d": 0.49, "Cu 3d": 0.075, "As 4s": 0.01, "As 4p": 0.23}}, "structure": {"cell": {"a": 4.189, "c": 24.705}, "sites": [["Ba", "3a", 0, 0, 0], ["Cu", "6c", 0, 0, 0.1445], ["Cu", "6c", 0, 0, 0.4442], ["As", "6c", 0, 0, 0.2428]], "relaxed_in": "r²SCAN", "starting_structure": "a measured one from the Crystallography Open Database"}, "ground_state": {"method": "r²SCAN", "program": "our DFT code", "energy_above_hull_meV_per_atom": 47, "magnetic_order": "none"}, "notes_on_the_results": {"notes": ["Within 1.5 eV of the Fermi level the density of states, per eV and atom and averaged over about 0.1 eV, is highest (0.79) at the lower end of that range. Within 1.5 eV of the Fermi level it is lowest (0.15) at +1.35 eV.", "The remaining notes are on the crystal's structure and ground state.", "Another structure of this formula, one from Alexandria in space group Cmmm, lies 29 meV per atom below the crystal."]}, "run_times": {"this_property": ["Our DFT code, r²SCAN single point with density of states, 2 runs (7 atoms, 10×10×10 k-mesh, 18×18×18 k-mesh for the density of states): 26 to 27 s each on 16 vCPUs (AMD EPYC).", "Of these, the runs added for the analysis of the shells (methods run: r²SCAN) used 7.2 vCPU-minutes.", "Of these, the runs added for the analysis of the Fermi level (methods run: r²SCAN) used 6.9 vCPU-minutes.", "A calculation may also rest on runs that weren't added for it."]}}